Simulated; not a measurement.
{"formula": "ZnGa2S4", "space_group": "I-4", "property": "band gap under pressure", "method": {"name": "r²SCAN, from cells of slightly less and more volume with the shape and atoms relaxed, at 0 K", "program": "dft", "known_error": "In our tests of r²SCAN on nine mostly stiff crystals without moments, the gap's dE/d ln V was on average 1.0 eV from the measured one and its dE/dP 7 meV per GPa, though a soft crystal's error per GPa can be many times that."}, "notes": ["The remaining notes are on the crystal's structure and ground state.", "The gap in r²SCAN is typically 20 to 30% too narrow, by our tests."], "caution": "Some of these results are doubtful; see the notes after them.", "values": {"gap_slope_with_pressure_meV_per_GPa": null, "gap_slope_with_log_volume_eV": null, "least_direct_gap_slope_with_log_volume_eV": null, "hydrostatic_bulk_modulus_GPa": 51.2}, "structure": {"cell": {"a": 5.312, "c": 10.394}, "sites": [["Zn", "2a", 0, 0, 0], ["Ga", "2b", 0, 0, 0.5], ["Ga", "2c", 0, 0.5, 0.25], ["S", "8g", 0.241, 0.2503, 0.6301]], "relaxed_in": "r²SCAN", "starting_structure": "a calculated one from the Materials Project"}, "ground_state": {"method": "r²SCAN", "program": "dft", "energy_above_hull_meV_per_atom": 0, "band_gap_eV": 2.93, "magnetic_order": "none"}, "notes_on_the_results": {"notes": ["With 2% less and more volume (steps of 0.02 in ln V), and the shape and atoms relaxed, the pressure changes by +1.06 and −0.98 GPa, which is a bulk modulus of 51.2 GPa. Each 1% of volume changes a by 0.37% and c by 0.26%.", "The r²SCAN gap changes by +74 meV when squeezed and by −85 meV when stretched. Those make no single slope. The squeezed side alone gives a dE/d ln V of −3.72 eV and the stretched side −4.23, and neither counts as a result.", "The least direct gap changes by +74 meV when squeezed and by −85 meV when stretched. Those make no single slope. The squeezed side alone gives a dE/d ln V of −3.72 eV and the stretched side −4.23, and neither counts as a result."]}, "run_times": {"this_property": ["r²SCAN relaxation in a fixed cell, 4 runs (7 atoms, 245 k-points): from 21 s (1 step) to 43 s (3 steps) on 4 vCPUs (Intel Xeon), summing to 2.1 min.", "r²SCAN relaxation in a fixed cell (7 atoms, 245 k-points, 1 step): 12 s on 16 vCPUs (Intel Xeon).", "r²SCAN single point with band energies, 3 runs (7 atoms, 75 k-points, bands at 24 k-points): 6 to 9 s each on 4 vCPUs, summing to 23 s.", "Together these used 13 vCPU-minutes."]}}